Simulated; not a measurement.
{"material": "amorphous Ta₀.₉Nb₀.₁O₂.₁₄N₀.₂₄ on monolayer WSe₂", "family": "amorphous insulators on monolayer channels", "design": {"channel": "WSe2", "host": "Ta", "guest": "Nb", "share": 0.1, "nitrogen": 0.1}, "what": "one cell of amorphous Ta₀.₉Nb₀.₁O₂.₁₄N₀.₂₄", "formula": "Nb3Ta26N7O62", "method": "Quenched from the melt with the learned potential PET-MAD, which also gave the vibrations, and relaxed with its cell in r²SCAN (our DFT code). The gap with vibrations is from one snapshot, so its difference from the gap at rest is noisy. A gap is at Γ. It passes over one filled level for every 20 anions, and up to as many empty ones that are spread over fewer than ten atoms. The optical permittivity is from r²SCAN in VASP.", "check_against_measurements": {"summary": "This method failed its check, against 20 barriers for holes by photoemission on MoS₂ and WS₂ of one or more layers. A change of insulator was 1.31 eV off (root mean square), where 0.5 was allowed and predicting no change gives 1.28. The values were 1.0 eV off, and the worst, one each of TiO₂ and ZnO, 2.5 eV. Three changes of channel on silica were 0.95 eV off, against 0.57. Six conduction edges by internal photoemission were from 0.4 eV too low to 1.4 eV too high. These figures are from before hydrogen was tethered to the anions in the melt. The channel's gap, which the barrier for electrons subtracts, is unchecked, as are the density, the permittivity and the bonds.", "properties": {}}, "caveats": ["By our own rule, a cell is partly crystallised if its cations' strongest Bragg peak is over half a perfect crystal's. Glassy ones have 0.15 to 0.4 of it, and some lie between.", "The hybrid's gaps of these glasses can miss those of real films by about 2 eV either way. Silica's is 9.9 eV against a measured 8.9 (Afanas'ev and Stesmans, 2000)."], "quench_ps": 14.4, "partly_crystallised": false, "density_g_cm3": 6.226, "optical_permittivity_zz": 4.106, "gap_ev": {"r2scan": 3.575, "hse06": 4.471, "dielectric_dependent_pbe0": 5.175, "dielectric_dependent_pbe0_with_vibrations": 4.733}, "cations": {"Nb": {"anions_around": 5.333, "median_bond_angstrom": 1.933}, "Ta": {"anions_around": 5.385, "median_bond_angstrom": 1.956}}, "largest_force_left_ev_angstrom": 0.049, "structure_from_learned_potential": {"lattice_angstrom": [[11.692, 0.0, 0.0], [0.0, 11.692, 0.0], [0.0, 0.0, 11.692]], "sites_fractional": [["Nb", 0.4476, 0.7803, 0.1958], ["Ta", 0.6354, 0.0098, 0.1138], ["Nb", 0.145, 0.3534, 0.7666], ["Ta", 0.3438, 0.2517, 0.9228], ["Ta", 0.7167, 0.9017, 0.6514], ["O", 0.0143, 0.1978, 0.263], ["O", 0.511, 0.8919, 0.1109], ["Ta", 0.9775, 0.3572, 0.3052], ["O", 0.0004, 0.6515, 0.4107], ["O", 0.5539, 0.1719, 0.6693], ["N", 0.31, 0.2244, 0.0886], ["O", 0.9357, 0.9997, 0.1877], ["O", 0.5167, 0.1177, 0.1431], ["Ta", 0.4937, 0.16, 0.5194], ["O", 0.4183, 0.7516, 0.5492], ["O", 0.7503, 0.1221, 0.1546], ["O", 0.3339, 0.4935, 0.1074], ["O", 0.9022, 0.6131, 0.0789], ["O", 0.0948, 0.3895, 0.4089], ["O", 0.0374, 0.8602, 0.6185], ["O", 0.7096, 0.2248, 0.8362], ["O", 0.6487, 0.2137, 0.4743], ["Ta", 0.9879, 0.6572, 0.2505], ["O", 0.8248, 0.2798, 0.6411], ["Ta", 0.067, 0.7967, 0.4721], ["O", 0.8206, 0.5147, 0.728], ["Ta", 0.8075, 0.6741, 0.7581], ["Ta", 0.3245, 0.6267, 0.5919], ["O", 0.6928, 0.936, 0.2667], ["O", 0.4996, 0.3708, 0.1928], ["O", 0.4899, 0.6453, 0.1264], ["O", 0.0204, 0.0362, 0.7923], ["N", 0.8398, 0.8545, 0.7484], ["O", 0.5267, 0.7508, 0.3359], ["N", 0.9925, 0.2987, 0.8046], ["Ta", 0.5911, 0.1115, 0.8206], ["Ta", 0.8467, 0.7723, 0.0325], ["O", 0.1686, 0.3068, 0.6108], ["O", 0.1187, 0.605, 0.1834], ["O", 0.1859, 0.6946, 0.537], ["Ta", 0.8243, 0.4642, 0.0855], ["O", 0.7332, 0.8734, 0.0578], ["O", 0.479, 0.1637, 0.3556], ["O", 0.6423, 0.8767, 0.5002], ["Ta", 0.4823, 0.4569, 0.7947], ["Ta", 0.1343, 0.653, 0.8157], ["Ta", 0.9058, 0.1507, 0.1282], ["Ta", 0.7925, 0.3565, 0.7816], ["O", 0.8727, 0.3009, 0.4145], ["N", 0.2768, 0.2688, 0.3175], ["Ta", 0.2234, 0.9056, 0.2847], ["O", 0.073, 0.1644, 0.0525], ["O", 0.7804, 0.045, 0.6032], ["O", 0.9788, 0.6864, 0.766], ["O", 0.3458, 0.3598, 0.7794], ["O", 0.1938, 0.1971, 0.8524], ["Ta", 0.0295, 0.1634, 0.8902], ["Ta", 0.8457, 0.9401, 0.3092], ["O", 0.3019, 0.4953, 0.4907], ["N", 0.1071, 0.375, 0.1685], ["O", 0.9112, 0.8559, 0.4308], ["O", 0.1946, 0.3983, 0.934], ["O", 0.8371, 0.4101, 0.9361], ["O", 0.8833, 0.7816, 0.2041], ["Ta", 0.2451, 0.347, 0.4688], ["O", 0.4692, 0.3632, 0.958], ["Ta", 0.0015, 0.8773, 0.7763], ["O", 0.9573, 0.8453, 0.9501], ["O", 0.2874, 0.7947, 0.1767], ["O", 0.3866, 0.9098, 0.3287], ["O", 0.4954, 0.5652, 0.9105], ["O", 0.1141, 0.5052, 0.7353], ["N", 0.671, 0.4899, 0.0949], ["O", 0.9088, 0.5034, 0.2591], ["O", 0.8691, 0.3168, 0.1571], ["O", 0.4514, 0.0049, 0.5255], ["O", 0.6456, 0.0417, 0.9594], ["Ta", 0.5084, 0.4909, 0.0679], ["Ta", 0.7968, 0.1851, 0.5097], ["Nb", 0.1836, 0.4859, 0.0744], ["O", 0.3745, 0.263, 0.5351], ["O", 0.7675, 0.6849, 0.9113], ["O", 0.4523, 0.5379, 0.6593], ["O", 0.1825, 0.9126, 0.443], ["O", 0.6058, 0.9593, 0.7471], ["N", 0.4426, 0.1387, 0.8775], ["O", 0.847, 0.0775, 0.3925], ["Ta", 0.4295, 0.2329, 0.2192], ["Ta", 0.1772, 0.2205, 0.1883], ["O", 0.6914, 0.7243, 0.661], ["Ta", 0.491, 0.8585, 0.4555], ["O", 0.6306, 0.4097, 0.7668], ["O", 0.1335, 0.6117, 0.9643], ["O", 0.1932, 0.0444, 0.2229], ["O", 0.2836, 0.6463, 0.7452], ["O", 0.0893, 0.8043, 0.2909], ["O", 0.1486, 0.8142, 0.8217], ["O", 0.8853, 0.1378, 0.9677]]}, "structure_after_r2scan": {"lattice_angstrom": [[11.854, -0.071, -0.08], [-0.071, 11.778, -0.096], [-0.08, -0.096, 11.603]], "sites_fractional": [["Nb", 0.4473, 0.784, 0.1976], ["Ta", 0.6377, 0.0152, 0.1182], ["Nb", 0.1551, 0.3435, 0.7675], ["Ta", 0.3478, 0.2458, 0.9272], ["Ta", 0.717, 0.9094, 0.6475], ["O", 0.0167, 0.1986, 0.2619], ["O", 0.5095, 0.9008, 0.1212], ["Ta", 0.9833, 0.3577, 0.3032], ["O", 0.9908, 0.6555, 0.4035], ["O", 0.5597, 0.173, 0.6727], ["N", 0.3135, 0.2199, 0.0937], ["O", 0.9411, 0.0015, 0.1851], ["O", 0.5273, 0.1287, 0.1446], ["Ta", 0.4993, 0.1655, 0.5204], ["O", 0.4205, 0.7569, 0.5559], ["O", 0.7598, 0.1214, 0.1553], ["O", 0.337, 0.4997, 0.1134], ["O", 0.8931, 0.6172, 0.0788], ["O", 0.1003, 0.3874, 0.4088], ["O", 0.0517, 0.826, 0.6257], ["O", 0.7027, 0.2377, 0.8478], ["O", 0.6536, 0.2167, 0.4737], ["Ta", 0.9864, 0.6588, 0.2416], ["O", 0.8201, 0.2868, 0.6478], ["Ta", 0.0674, 0.7953, 0.4678], ["O", 0.7984, 0.5215, 0.7181], ["Ta", 0.7889, 0.6797, 0.7553], ["Ta", 0.3182, 0.6336, 0.5836], ["O", 0.698, 0.9427, 0.2694], ["O", 0.4984, 0.3773, 0.2009], ["O", 0.4993, 0.6483, 0.1335], ["O", 0.0283, 0.0229, 0.7852], ["N", 0.8467, 0.8415, 0.7203], ["O", 0.5269, 0.7582, 0.3387], ["N", 0.0108, 0.2839, 0.8034], ["Ta", 0.5944, 0.116, 0.8256], ["Ta", 0.8359, 0.7761, 0.033], ["O", 0.1753, 0.2961, 0.6083], ["O", 0.1136, 0.5982, 0.1795], ["O", 0.1987, 0.6949, 0.4953], ["Ta", 0.8258, 0.463, 0.0823], ["O", 0.724, 0.8733, 0.061], ["O", 0.4792, 0.1632, 0.3562], ["O", 0.642, 0.8806, 0.5005], ["Ta", 0.4709, 0.4571, 0.7996], ["Ta", 0.1179, 0.6429, 0.8164], ["Ta", 0.9119, 0.1504, 0.1211], ["Ta", 0.771, 0.3685, 0.7793], ["O", 0.8781, 0.3036, 0.4148], ["N", 0.2817, 0.2645, 0.3204], ["Ta", 0.2201, 0.9023, 0.2809], ["O", 0.0778, 0.1629, 0.0515], ["O", 0.7809, 0.0528, 0.6046], ["O", 0.9652, 0.6733, 0.7819], ["O", 0.3443, 0.3496, 0.7809], ["O", 0.2035, 0.1856, 0.8554], ["Ta", 0.0402, 0.152, 0.8863], ["Ta", 0.8513, 0.9468, 0.3066], ["O", 0.3035, 0.4918, 0.4922], ["N", 0.1143, 0.3703, 0.1728], ["O", 0.9206, 0.867, 0.4286], ["O", 0.2032, 0.3897, 0.9385], ["O", 0.8402, 0.4179, 0.9257], ["O", 0.8808, 0.7858, 0.203], ["Ta", 0.2496, 0.3437, 0.4713], ["O", 0.4649, 0.3651, 0.9629], ["Ta", 0.0017, 0.8662, 0.7815], ["O", 0.9387, 0.8531, 0.9455], ["O", 0.2901, 0.7935, 0.1719], ["O", 0.379, 0.9042, 0.3355], ["O", 0.4935, 0.5644, 0.9184], ["O", 0.1198, 0.4936, 0.738], ["N", 0.6729, 0.4817, 0.0911], ["O", 0.912, 0.4991, 0.251], ["O", 0.8774, 0.3155, 0.1459], ["O", 0.4557, 0.0109, 0.5272], ["O", 0.6508, 0.046, 0.9634], ["Ta", 0.5098, 0.4943, 0.0744], ["Ta", 0.8003, 0.1918, 0.5097], ["Nb", 0.1889, 0.4806, 0.0775], ["O", 0.3853, 0.2703, 0.5356], ["O", 0.7558, 0.6898, 0.9111], ["O", 0.4318, 0.5457, 0.675], ["O", 0.1726, 0.9175, 0.438], ["O", 0.6169, 0.9659, 0.7532], ["N", 0.4474, 0.1364, 0.8821], ["O", 0.8507, 0.0821, 0.3949], ["Ta", 0.4336, 0.2365, 0.2206], ["Ta", 0.1808, 0.2163, 0.1922], ["O", 0.6669, 0.7371, 0.6765], ["Ta", 0.4882, 0.8622, 0.4608], ["O", 0.6143, 0.4111, 0.7592], ["O", 0.1319, 0.5954, 0.9628], ["O", 0.1941, 0.041, 0.2208], ["O", 0.2529, 0.6649, 0.7222], ["O", 0.0898, 0.7988, 0.2786], ["O", 0.1364, 0.8044, 0.8438], ["O", 0.894, 0.1288, 0.9599]]}, "run_times": ["r²SCAN and HSE06 on the channel in our DFT code, 2 runs (3 to 12 atoms): 24 to 45 s each on 16 vCPUs (AMD EPYC, Intel Xeon).", "melt, quench and vibrations of the glass with PET-MAD, 6 runs (98 atoms): 1,876 to 2,404 s each on 4 vCPUs (AMD EPYC).", "r²SCAN relaxation of the glass in our DFT code, 6 runs (98 atoms): 237 to 510 s each on 16 vCPUs (AMD EPYC, Intel Xeon).", "levels of the glass in our DFT code, once with HSE06 and twice with dielectric-dependent PBE0, 6 runs (98 atoms): 251 to 741 s each on 16 vCPUs (AMD EPYC, Intel Xeon).", "melt and quench of the film with PET-MAD, 16 runs (130 atoms): 997 to 2,521 s each on 4 vCPUs (AMD EPYC, Intel Xeon).", "relaxation of the sheet on the film with PET-MAD and D3, 16 runs (166 atoms): 310 to 931 s each on 4 vCPUs (AMD EPYC, Intel Xeon).", "r²SCAN+rVV10 relaxation of the stack in our DFT code, 16 runs (166 atoms): 125 to 437 s each on 16 vCPUs (AMD EPYC, Intel Xeon)."]}